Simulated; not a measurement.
{"formula": "HoBi2O4Br", "space_group": "P4/mmm", "property": "effective masses", "method": {"name": "r²SCAN without spin–orbit coupling or phonons, as the bare bands' conductivity masses, averaged over each edge's carriers at 300 K", "program": "Our DFT code and BoltzTraP2 26.3.1", "known_error": "Without spin–orbit coupling, masses in compounds of Tl, Pb, Bi, Po or At can be far off, and in our tests on two lead chalcogenides were about four times the measured ones or more."}, "notes": ["A carrier's mass is the harmonic mean over directions.", "The distance to the next band is the least at one k-point, among the states within 0.1 eV of the edge.", "Spin–orbit coupling on its heavy atoms can change the masses markedly.", "Real 4f levels, which are left out, can lie within the gap, and then take the place of a band edge.", "The remaining notes are on the crystal's structure and ground state.", "Ho is calculated as trivalent, with its 4f electrons held in the core, so their moment and levels are left out. Its PAW file is pslibrary's, regenerated with an added f projector that was set by agreement with VASP.", "The gap in r²SCAN is typically 20 to 30% too narrow, by our tests.", "With spin–orbit coupling a gap in r²SCAN is usually too narrow, so it needn't be nearer the real one than the gap without.", "The ground state's values with spin–orbit coupling are our DFT code's without it, plus the changes that VASP finds in r²SCAN, since our DFT code can't add it with our PAW files that hold 4f electrons in the core."], "caution": "The crystal's structure or ground state is in some doubt; see the notes after the results.", "values": {"electron_mass_mₑ": 0.27, "electron_masses_by_direction_mₑ": {"in the ab plane": 0.22, "along c": 0.47}, "electron_density_of_states_mass_mₑ": 0.28, "effective_density_of_conduction_states_at_300_K_per_cm3": 3.7e+18, "conduction_bottom_at": "Γ", "distance_to_the_next_conduction_band_eV": 2.05, "hole_mass_mₑ": 0.98, "hole_masses_by_direction_mₑ": {"in the ab plane": 1.1, "along c": 0.87}, "hole_density_of_states_mass_mₑ": 1.9, "effective_density_of_valence_states_at_300_K_per_cm3": 6.5e+19, "valence_top_at": "R", "distance_to_the_next_valence_band_eV": 0.71}, "structure": {"cell": {"a": 3.867, "c": 9.248}, "sites": [["Ho", "1a", 0, 0, 0], ["Bi", "2h", 0.5, 0.5, 0.2671], ["O", "4i", 0, 0.5, 0.1473], ["Br", "1b", 0, 0, 0.5]], "relaxed_in": "r²SCAN", "starting_structure": "a measured one from the Crystallography Open Database"}, "ground_state": {"method": "r²SCAN", "program": "our DFT code", "energy_above_hull_meV_per_atom": 0, "magnetic_order_without_4f_moments": "none"}, "notes_on_the_results": {"notes": ["The remaining notes are on the crystal's structure and ground state.", "The ground state's band edges weren't searched for again with spin–orbit coupling, so its gap with that may be too wide."]}, "run_times": {"this_property": ["Our DFT code, r²SCAN single point with band energies, 2 runs (8 atoms, 72 k-points): 9 s (bands at 50 k-points) and 9 s (bands at 60 k-points) on 4 vCPUs (AMD EPYC).", "Our DFT code, r²SCAN single point with band energies, 4 runs (8 atoms, 72 k-points): from 8 s (bands at 217 k-points) to 14 s (bands at 251 k-points) on 16 vCPUs (AMD EPYC), summing to 44 s.", "BoltzTraP2, band interpolation and Boltzmann transport (8 atoms, 2 bands, 538 irreducible k-points): 29 s on 4 vCPUs (AMD EPYC).", "Together these used 15 vCPU-minutes."]}}